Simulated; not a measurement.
{"step": "SiBr2Cl* → SiBr2* + Cl*", "face": "C54-TiSi₂(131)", "about": "Part of a network of reactions for the thermal atomic layer deposition of TiSi2 on itself. The slab was cut from the crystal at rev-vdW-DF2's lattice (a = 4.805, b = 8.267, c = 8.541 Å), and is 7.5 Å thick, with its lowest 50% of atoms held and Si and Ti outermost. In rev-vdW-DF2 its surface energy is 10% above that of the lowest face that was tried, (111), at chemical potentials midway between those of the film's equilibria with its two neighbouring solids. In rev-vdW-DF2's tests of this slab with Cl, CO and an adatom, a finer k-mesh than the energies' moved an energy of adsorption by up to 0.01 eV (0.8%), a wider cell (where the site was the same) by 0.008 eV (0.5%), and more held layers by 0.01 eV (0.7%), where the percentages are of those energies' mean size. By rev-vdW-DF2's static energies this ending would take up more Si even at the film's Si-poor limit, so a lone fragment here binds to a face that would probably be partly covered. The film is taken to be this form of the crystal, though it may grow in another, or be amorphous.", "method": "Plane-wave PAW DFT in our DFT code. rev-vdW-DF2 made the structures and vibrations, from starts that learned potentials proposed, and r²SCAN+rVV10, optB88-vdW and RPBE are single points on those structures. optB88-vdW is close kin to rev-vdW-DF2, so their agreement shows little, and RPBE has no dispersion, so it binds large fragments too weakly. A star marks what is adsorbed. Each fragment is alone in its cell on a clean face, where a film that grows is crowded and rough. Energies are electronic, with no zero-point energy unless they say so. The slab is Ti24Si48, with its lowest 36 atoms held, in a cell of 1.11 nm² by 25 Å, with a dipole correction. Its k-mesh is 2×2 shifted for structures and 3×3 shifted for energies, which are extrapolated from a Gaussian smearing of 0.2 eV. Each energy had a search for lower electronic states. rev-vdW-DF2's also tested for a magnet, and the other methods have spin only where it found one. Wavenumbers are with the slab held still, so by the reduced mass the stretch of a bond to one of its atoms is too low, by up to about half where that atom is much the lighter. Reactants and products are each at their lowest found, and apart, from runs that aren't among those timed here. Atoms count as bonded within 1.22 times the sum of their covalent radii plus 0.1 Å, and hollows of different stacking aren't told apart.", "search": "The learned potential PET-MAD began 18 scans and 40 guesses with the bonds half made, and refined the lowest, which it also tried at 24 other places. Another learned potential climbed from 32 copies of the lowest tops. DFT tried 3 of the lowest paths, and a lower one may exist. Moves between sites and conformers are taken to be faster than the step. One calculator jumped between all these structures, which is the likely cause of any warning on its trajectory's energy.", "known_errors": ["Against 15 barriers of small molecules on Ru, Rh, Ir and NiAl, derived from measurements (three are those of functionals that match molecular beams, one of them RPBE), the mean absolute error was 0.41 eV (46% of the mean size) in rev-vdW-DF2, 0.50 (55%) in r²SCAN+rVV10, 0.35 (39%) in optB88-vdW and 0.16 (18%) in RPBE. On average rev-vdW-DF2 put the 7 from the gas 0.56 eV (77%) too low, the 5 splittings on the surface 0.29 eV (31%) too low and the 3 recombinations 0.28 eV (22%) too high. In rev-vdW-DF2, 29 differences between them of over 0.2 eV (0.87 on average) were 58% off, and 86% had the right sign. So rev-vdW-DF2 missed our pass mark (0.2 eV and 25%, with differences under 50% off and 85% right in sign). RPBE met it. Trends between faces are barely tested. No measured case had a halogen, a precursor or a large ligand, or was on Mo or a silicide.", "A random 162 steps were searched again on PET-MAD alone, about three times as hard and from another seed. In rev-vdW-DF2 its top was over 0.1 eV lower (about 14% of a typical barrier) in 24, and that much higher in 11. Only 10 of the lower ones were converged saddles that lead to the products, and those were at most 0.5 eV lower.", "As a test of the program alone, VASP made r²SCAN+rVV10 single points on the same structures for 1099 steps of smaller fragments without spin. Its barriers differed from our DFT code's by a mean 0.004 eV (0.6% of their mean size), and by at most 0.03."], "outcome": "The top is a saddle that was converged on DFT's forces, with a negative curvature along its mode. DFT relaxations from its two sides gave the structures before and after it. Those could stop at 0.05 eV/Å, so either may be a shelf and no true minimum.", "top_above_the_reactants_eV": {"rev-vdW-DF2": 0.14, "r²SCAN+rVV10": 0.18, "optB88-vdW": 0.1, "RPBE": 0.1, "range": "0.08 eV, 62% of their mean size (0.08 eV without RPBE)"}, "rates": {"about": "By transition-state theory, at kT/h over the highest in free energy of the top and the two sides, with no tunnelling, diffusion or count of equivalent paths. Where two fragments meet, a constant is per site, and is to be multiplied by both coverages. The adsorbate's atoms vibrate harmonically on a rigid slab, with imaginary modes and those under 50 cm⁻¹ raised to that, which understates the entropy of what is loosely bound.", "°C": [200, 300, 400], "forward": {"rev-vdW-DF2_zero_point_change_to_the_top_eV": -0.01, "rev-vdW-DF2_prefactor_over_the_top_at_300_°C_per_s": "4.4e+12", "log10_rate_constant_per_s": {"rev-vdW-DF2": [11.3, 11.5, 11.7], "r²SCAN+rVV10": [10.8, 11.1, 11.4], "optB88-vdW": [11.7, 11.9, 12.0], "RPBE": [11.7, 11.9, 12.0], "range": [0.9, 0.8, 0.6], "range_without_RPBE": [0.9, 0.8, 0.6]}}}, "in_rev-vdW-DF2": {"apart": {"SiBr2Cl*": "Si to 1 Si and 2 Ti; Br to 1 Ti (×2)", "Cl*": "Cl to 1 Ti"}, "along_the_path": {"before": {"eV_against_the_top_on_the_structures_mesh": -0.09, "parting_Cl1–Si2_Å": 2.37, "bonded": "Cl to 1 Ti; Si to 1 Si and 2 Ti; Br to 1 Ti"}, "top": {"eV_against_the_top_on_the_structures_mesh": 0.0, "parting_Cl1–Si2_Å": 3.52, "bonded": "Cl to 1 Ti; Si to 1 Si and 1 Ti; Br to 1 Ti"}, "after": {"eV_against_the_top_on_the_structures_mesh": -0.66, "parting_Cl1–Si2_Å": 4.26, "bonded": "Cl to 1 Ti; Si to 2 Si and 1 Ti; Br to 1 Ti"}}, "at_the_top": {"bonds_to_the_slab_Å": {"Cl1–Ti(s)": [2.25], "Si2–Ti(s)": [2.48], "Si2–Si(s)": [2.49], "Br3–Ti(s)": [2.6]}, "own_bonds_Å": {"Si2–Br3": 2.65, "Si2–Br4": 2.24}, "bader_charge_e": -1.01, "bader_charges_e": {"Cl1": -0.59, "Si2": 0.72, "Br3": -0.52, "Br4": -0.61}, "work_function_eV": {"clean": 4.38, "with_it": 5.05}, "d_band_centre_of_the_bonded_atoms_when_clean_eV": 1.04, "largest_move_of_a_slab_atom_Å": 0.18, "wavenumbers_cm-1": "35i 30 41 61 71 76 86 117 170 174 295 442", "structure_Å": "Cl1 0.00 0.00 2.35; Si2 -0.06 -3.46 1.72; Br3 -2.58 -2.93 2.37; Br4 0.45 -4.41 3.68; Ti(s) -0.02 -0.23 0.11; Ti(s) 0.87 -3.21 -0.57; Si(s) -1.23 -4.66 -0.12; Ti(s) -3.64 -3.45 0.06"}}, "notes": ["SiBr2* has no energy, as it relaxed to SiBr* + Br*.", "Past the top further bonds part, to give SiBr* + Br* + Cl*, so the path doesn't end at the equation's products, and any backward rate follows only from detailed balance."], "run_times": ["a search for a fragment's poses with the learned potential PET-MAD (76 atoms): 646 s on 16 vCPUs (Intel Xeon).", "a search for a step's saddles with the learned potential PET-MAD (76 atoms): 1,037 s on 16 vCPUs (AMD EPYC).", "rev-vdW-DF2 search for a saddle and its ends in our DFT code, with the learned potential PET-MAD choosing the steps, 2 runs (76 atoms): 270 to 2,970 s each on 16 vCPUs (AMD EPYC, Intel Xeon).", "rev-vdW-DF2 relaxation of a slab in our DFT code (72 atoms): 31 s on 16 vCPUs (AMD EPYC).", "rev-vdW-DF2 single point on a slab in our DFT code, with a search for lower electronic states, 3 runs (72 to 76 atoms): 14 to 344 s each on 16 vCPUs (AMD EPYC).", "r²SCAN+rVV10 single point on a slab in our DFT code, with a search for lower electronic states, 2 runs (72 to 76 atoms): 104 to 288 s each on 16 vCPUs (AMD EPYC, Intel Xeon).", "optB88-vdW single point on a slab in our DFT code, with a search for lower electronic states, 2 runs (72 to 76 atoms): 31 to 72 s each on 16 vCPUs (AMD EPYC).", "RPBE single point on a slab in our DFT code, with a search for lower electronic states, 2 runs (72 to 76 atoms): 23 to 40 s each on 16 vCPUs (AMD EPYC, Intel Xeon).", "searches for saddles and their ends with a learned potential, and not DFT (76 atoms): 25 s on one shared H100.", "rev-vdW-DF2 force constants of an adsorbate by finite differences in our DFT code (76 atoms): 250 s on 16 vCPUs (AMD EPYC)."]}